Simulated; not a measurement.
{"formula": "Hf3Ni4Bi2Sb2", "space_group": "I-42m", "property": "relaxed structure and formation energy", "method": {"name": "r²SCAN", "program": "dft", "known_error": "On compounds other than oxides and halides in our tests, it missed measured formation enthalpies by 0.06 eV per atom and volumes by 1.6% on average. Its competing phases and elements may have used one too. Put on one zero, their energies agreed within 0.13 meV per atom in nine of ten, but about one magnetic run in fifty ended in another state."}, "notes": ["A learned potential took the relaxation's first steps, and DFT finished it. No distortion of lower symmetry was looked for, except any that an order of spins or orbitals brings, so the crystal may be unstable against one.", "The values with spin–orbit coupling rest on a further run, with no atom moved. All the others leave it out. In our tests on four compounds of Pb, formation energies lay 0.12 eV per atom below measured enthalpies on average without the coupling, and 0.03 below with it.", "The hull is built from a list of measured and predicted phases of these elements, in the same method. Most of those were relaxed by a learned potential and then loosely by DFT, which in a few left the potential's cell as it was.", "In our tests the cohesive energies of 22 transition metals missed by 0.4 eV per atom on average, and a compound carries its elements' errors in proportion.", "Without spin–orbit coupling, which lowers free atoms of Tl, Pb, Bi and Po, the cohesive energy is too high.", "A label such as Hf1 counts that element's sites, in the structure's order.", "Our list of phases has no other structure of this formula, so none was compared.", "Without spin–orbit coupling, the gap in r²SCAN of a compound of Pb, Bi or Po can be far wider than the real one, as it is in PbTe and Bi₂Te₃."], "caution": "Some of these results are doubtful; see the notes after them.", "values": {"formation_energy_eV_per_atom": -0.525, "energy_above_hull_meV_per_atom": 0, "cohesive_energy_eV_per_atom": 4.83, "band_gap_eV": 0.5, "gap_is_direct": false, "least_direct_gap_eV": 1.12, "density_g_per_cm3": 10.56, "volume_Å3_per_atom": 20.47, "magnetic_order": "none", "formation_energy_with_spin_orbit_eV_per_atom": -0.503, "band_gap_with_spin_orbit_eV": 0.51, "least_direct_gap_with_spin_orbit_eV": 1.08, "dimensions_of_bonding": 3, "is_polar": false, "nearest_neighbours_Å": {"Ni–Sb": 2.57, "Hf–Ni": 2.58, "Ni–Bi": 2.7}, "neighbours": {"Hf1": "4 Ni at 2.61 Å, 4 Bi at 3.04 Å and 2 Sb at 3.18 Å", "Hf2": "4 Ni at 2.58 Å, 2 Bi at 3.04 Å and 4 Sb at 3.05 Å", "Ni": "2 Sb at 2.57 and 2.59 Å, 3 Hf (2 at 2.58 and 1 at 2.61 Å) and 2 Bi at 2.70 Å", "Bi": "4 Ni at 2.70 Å and 4 Hf at 3.04 Å", "Sb": "4 Ni (2 at 2.57 and 2 at 2.59 Å) and 5 Hf (4 at 3.05 and 1 at 3.18 Å)"}, "lowest_mixture_of_other_formulas": [{"formula": "Hf3Ni4Sb4", "space_group": "I-42m", "share_of_atoms": 0.5, "formation_energy_eV_per_atom": -0.67, "structure_is_from": "OQMD"}, {"formula": "HfNiBi", "space_group": "Pmma", "share_of_atoms": 0.341, "formation_energy_eV_per_atom": -0.393, "structure_is_from": "Alexandria"}, {"formula": "HfNi3", "space_group": "R-3m", "share_of_atoms": 0.091, "formation_energy_eV_per_atom": -0.498, "structure_is_from": "the Materials Project"}, {"formula": "Bi", "share_of_atoms": 0.068}], "energy_above_that_mixture_meV_per_atom": -11}, "structure": {"cell": {"a": 6.09, "c": 12.142}, "sites": [["Hf", "2a", 0, 0, 0], ["Hf", "4d", 0, 0.5, 0.25], ["Ni", "8i", 0.2375, 0.2375, 0.1335], ["Bi", "4c", 0, 0.5, 0], ["Sb", "4e", 0, 0, 0.2618]], "relaxed_in": "r²SCAN", "before_relaxation": {"source": "a calculated one from the Open Quantum Materials Database", "space_group": "I-42m", "cell": {"a": 6.128, "c": 12.216}, "sites": [["Hf", "2a", 0, 0, 0], ["Hf", "4d", 0, 0.5, 0.25], ["Ni", "8i", 0.2369, 0.2369, 0.1336], ["Bi", "4c", 0, 0.5, 0], ["Sb", "4e", 0, 0, 0.2631]]}}, "notes_on_the_results": {"notes": ["With a gap as narrow as this crystal's, r²SCAN can put the wrong valley lowest, as it does in Ge.", "The formation energy is relative to hcp Hf, ferromagnetic fcc Ni, rhombohedral Bi and rhombohedral Sb.", "No moments survive from a start with parallel spins.", "The band gap is indirect, from the zone-boundary point k = (0.5, 0.5, 0) to the zone-boundary point k = (0, 0, 1). The least direct gap lies at a point near k = (0.13, 0.13, 0). Here k is in the reciprocal axes of the conventional cell."]}, "run_times": {"relaxation_and_ground_state": ["The learned potential PET-OMat, first guess at the structure, which DFT may not use (11 atoms): 12 s on 4 vCPUs (AMD EPYC).", "r²SCAN single point, 4 runs (11 atoms): from 19 s (75 k-points) to 33 s (6×6×6 k-mesh) on 4 vCPUs (AMD EPYC), summing to 1.8 min.", "r²SCAN relaxation (11 atoms, 75 k-points, 5 steps): 28 s on 4 vCPUs (AMD EPYC).", "r²SCAN single point with band energies, 2 runs (11 atoms, 5×5×5 k-mesh): 32 s (bands at 21 k-points) and 44 s (bands at 71 k-points) on 4 vCPUs (AMD EPYC).", "r²SCAN+SOC single point with band energies (11 atoms, 75 k-points, bands at 10 k-points): 20 s on 16 vCPUs (AMD EPYC).", "Together these used 20 vCPU-minutes."]}}